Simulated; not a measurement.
{"formula": "NdAlO3", "space_group": "R-3c", "property": "relaxed structure and ground state", "method": {"name": "LDA", "program": "our DFT code", "in_general": "The crystal is relaxed with density functional theory in our DFT code, a plane-wave PAW code, using LDA, the local density approximation, with spin. DFT starts from a learned potential's guess (PET-MAD or PET-OMat) where that lies near the starting structure, and from the starting structure too where the guess goes far. A few collinear magnetic orders are tried wherever a moment survives, and the relaxation keeps the starting symmetry unless such an order lowers it. All this is at 0 K, for perfectly ordered crystals, without zero-point energy, spin–orbit coupling, a Hubbard U or long-range dispersion forces.", "caveats": ["Holding 4f in the core can leave false steps in formation energy against La and Lu, which keep it in the valence. We haven't measured them in LDA. A frozen 4f shell overstates the lanthanides' contraction. In our r²SCAN tests against measured cells, insulators' volumes were typically 2% too large with Pr or Nd and 1 to 2% too small with Dy to Tm, against 0.5% too large with Y, La or Lu.", "Its PAW files were made for PBE, and in tests two programs' LDA formation energies typically differed by 0.01 eV per atom, and by 0.02 in oxides.", "Our PAW files hold the 4f electrons of Nd in the core, as those of a trivalent ion, so its 4f moments and levels are left out unless a method treats that shell by name."]}, "notes": ["Nd is calculated as trivalent, with its 4f electrons held in the core, so their moment and levels are left out. Its PAW file is pslibrary's, regenerated by Quantum ESPRESSO 7.5's atomic code with an added f projector that was set by agreement with VASP.", "Holding 4f in the core can leave false steps in formation energy against La and Lu, which keep it in the valence. We haven't measured them in LDA. A frozen 4f shell overstates the lanthanides' contraction. In our r²SCAN tests against measured cells, insulators' volumes were typically 2% too large with Pr or Nd and 1 to 2% too small with Dy to Tm, against 0.5% too large with Y, La or Lu."], "structure": {"cell": {"a": 5.277, "c": 12.741}, "sites": [["Nd", "6a", 0, 0, 0.25], ["Al", "6b", 0, 0, 0], ["O", "18e", 0.4507, 0, 0.25]], "relaxed_in": "LDA", "starting_structure": "a calculated one from the Materials Project", "before_relaxation": {"space_group": "R-3c", "cell": {"a": 5.331, "c": 12.89}, "sites": [["Nd", "6a", 0, 0, 0.25], ["Al", "6b", 0, 0, 0], ["O", "18e", 0.4509, 0, 0.25]]}}, "values": {"volume_Å3_per_atom": 10.24, "density_g_per_cm3": 7.11, "formation_energy_eV_per_atom": -3.66, "band_gap_eV": 4.26, "least_direct_gap_eV": 4.26, "magnetic_order_without_4f_moments": "none"}, "notes_on_the_results": {"notes": ["Relaxed NdAlO₃: space group R-3c, 10 atoms in the primitive cell, 10.24 Å³ per atom, 7.11 g/cm³", "Neighbours: Nd has 12 O (3 at 2.38, 6 at 2.63 and 3 at 2.90 Å) [NdO₁₂ cuboctahedron]. Al has 6 O at 1.87 Å [AlO₆ octahedron]. O has 2 Al at 1.87 Å (164° apart) and 4 Nd (1 at 2.38, 2 at 2.63 and 1 at 2.90 Å). The shortest Nd–Al distance is 3.19 Å, Nd–Nd 3.71 Å and Al–Al 3.71 Å.", "Formation energy: −3.660 eV per atom, from double hcp Nd (space group P6_3/mmc), fcc Al (space group Fm-3m) and O₂ molecules.", "Magnetism: no moments survive from a start with parallel spins. Nd's 4f moment is left out, since its 4f electrons are held in the core.", "Band gap (LDA): 4.26 eV, direct, at Γ."]}, "run_times": {"this_calculation": ["Our DFT code, LDA single point, 2 runs (10 atoms): 2 s (108 k-points, spin-polarised) and 2 s (7×7×7 k-mesh) on 4 vCPUs (AMD EPYC).", "Our DFT code, LDA relaxation (10 atoms, 108 k-points, 6 steps): 5 s on 4 vCPUs (AMD EPYC).", "Our DFT code, LDA single point with band energies, 2 runs (10 atoms, 108 k-points): 1 s (bands at 8 k-points) and 2 s (bands at 65 k-points) on 4 vCPUs (AMD EPYC).", "Together these used 48 vCPU-seconds."]}}